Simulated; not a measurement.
{"formula": "MnCr3(PO4)6", "space_group": "P1", "property": "relaxed structure and formation energy", "method": {"name": "r²SCAN+U (U = 1.7 eV on Mn and 1 eV on Cr)", "program": "dft", "known_error": "On oxides and halides with a U in our tests, it missed measured formation enthalpies by 0.03 eV per atom and volumes by 1% on average. Its competing phases and elements may have used one too. Put on one zero, their energies agreed within 0.13 meV per atom in nine of ten, but about one magnetic run in fifty ended in another state."}, "notes": ["A learned potential took the relaxation's first steps, and DFT finished it. No distortion of lower symmetry was looked for, except any that an order of spins or orbitals brings, so the crystal may be unstable against one.", "The hull is built from a list of measured and predicted phases of these elements, in the same method. Most of those were relaxed by a learned potential and then loosely by DFT, which in a few left the potential's cell as it was.", "The energies of the metals with a U, and of O₂, F₂ and Cl₂, each have a shift that is fitted to measured formation enthalpies.", "A label such as Cr1 counts that element's sites, in the structure's order.", "The formation energy is relative to Mn's fitted energy, Cr's fitted energy, black P (measured enthalpies usually start from red P or else from white P, which lies higher) and O₂'s fitted energy.", "In our tests on oxides, the gap in r²SCAN with a U missed measured ones by 0.5 eV on average, and was about as often too wide as too narrow.", "r²SCAN+U can choose the wrong magnetic order, or give one to a crystal that really has none.", "With a U, an order of the d orbitals can distort a crystal far more than it really does."], "caution": "Some of these results are doubtful; see the notes after them.", "structure": {"cell": {"a": 8.146, "b": 8.161, "c": 8.529, "alpha": 118.24, "beta": 90.29, "gamma": 119.82}, "sites": [["Mn", "1a", 0, 0, 0], ["Cr", "1a", 0.2133, 0.4328, 0.6466], ["Cr", "1a", 0.4924, 0.9855, 0.4815], ["Cr", "1a", 0.7077, 0.4198, 0.1285], ["P", "1a", 0.105, 0.4874, 0.306], ["P", "1a", 0.3211, 0.2076, 0.8128], ["P", "1a", 0.3801, 0.2056, 0.3112], ["P", "1a", 0.6044, 0.9268, 0.8165], ["P", "1a", 0.82, 0.9284, 0.3096], ["P", "1a", 0.8859, 0.4938, 0.8172], ["O", "1a", 0.0919, 0.5456, 0.7903], ["O", "1a", 0.1298, 0.3134, 0.1479], ["O", "1a", 0.1634, 0.5175, 0.4926], ["O", "1a", 0.1742, 0.0368, 0.8545], ["O", "1a", 0.1802, 0.0166, 0.1541], ["O", "1a", 0.245, 0.3375, 0.7961], ["O", "1a", 0.2507, 0.7111, 0.3258], ["O", "1a", 0.3452, 0.076, 0.625], ["O", "1a", 0.3487, 0.3335, 0.4964], ["O", "1a", 0.4584, 0.7028, 0.7982], ["O", "1a", 0.4613, 0.0825, 0.3359], ["O", "1a", 0.5283, 0.3888, 0.9639], ["O", "1a", 0.5308, 0.3776, 0.2732], ["O", "1a", 0.5421, 0.8995, 0.6291], ["O", "1a", 0.5789, 0.1007, 0.9711], ["O", "1a", 0.6123, 0.8701, 0.3248], ["O", "1a", 0.7291, 0.2756, 0.6353], ["O", "1a", 0.8147, 0.9829, 0.8449], ["O", "1a", 0.8318, 0.9621, 0.1467], ["O", "1a", 0.8346, 0.7364, 0.2773], ["O", "1a", 0.8682, 0.6812, 0.8431], ["O", "1a", 0.8827, 0.4647, 0.9804], ["O", "1a", 0.8918, 0.4261, 0.2678], ["O", "1a", 0.9768, 0.1424, 0.4951]], "relaxed_in": "r²SCAN+U (U = 1.7 eV on Mn and 1 eV on Cr)", "before_relaxation": {"source": "a calculated one from the Alexandria database", "space_group": "R3", "cell": {"a": 8.344, "c": 21.885}, "sites": [["Mn", "3a", 0, 0, 0], ["Cr", "3a", 0, 0, 0.2137], ["Cr", "3a", 0, 0, 0.4936], ["Cr", "3a", 0, 0, 0.7083], ["P", "9b", 0.0014, 0.2823, 0.1025], ["P", "9b", 0.0009, 0.7163, 0.6041], ["O", "9b", 0.0067, 0.8125, 0.5433], ["O", "9b", 0.0149, 0.1916, 0.442], ["O", "9b", 0.079, 0.2159, 0.05], ["O", "9b", 0.0819, 0.222, 0.7559], ["O", "9b", 0.1477, 0.4723, 0.8301], ["O", "9b", 0.1583, 0.6844, 0.9318], ["O", "9b", 0.197, 0.7419, 0.3218], ["O", "9b", 0.1968, 0.7491, 0.6153]]}}, "values": {"formation_energy_eV_per_atom": -2.143, "energy_above_hull_meV_per_atom": 73, "band_gap_eV": 0.16, "gap_is_direct": false, "least_direct_gap_eV": 0.18, "density_g_per_cm3": 3.15, "volume_Å3_per_atom": 12.1, "magnetic_order": "ferromagnetic", "kind_of_order_is_decided_in_this_method": true, "net_moment_μB_per_formula_unit": 7.0, "dimensions_of_bonding": 3, "is_polar": true, "nearest_neighbours_Å": {"P–O": 1.52, "Cr–O": 1.78, "Mn–O": 1.87}, "neighbours": {"Mn": "6 O (3 at 1.87, 2 at 1.90 and 1 at 1.91 Å) [MnO₆ octahedron]", "Cr1 and Cr2": "6 O at 1.78 to 1.88 Å [CrO₆ octahedron, angles 86 to 94°]", "Cr3": "6 O at 1.86 to 1.92 Å [CrO₆ octahedron, angles 87 to 94°]", "P1, P2, P3, P4, P5 and P6": "4 O at 1.52 to 1.56 Å", "O1, O3, O6, O7, O8, O9, O10, O11, O12, O13, O14, O15, O16, O17, O20, O22, O23 and O24": "1 P at 1.52 to 1.56 Å and 1 Cr at 1.78 to 1.92 Å (P–O–Cr 136 to 157°)", "O2, O4, O5, O18, O19 and O21": "1 P at 1.52 to 1.53 Å and 1 Mn at 1.87 to 1.91 Å (P–O–Mn 136 to 142°)"}, "lowest_mixture_of_other_formulas": [{"formula": "CrPO4", "space_group": "Imma", "share_of_atoms": 0.353, "formation_energy_eV_per_atom": -2.47, "structure_is_from": "the Materials Project"}, {"formula": "MnP2O7", "space_group": "P-1", "share_of_atoms": 0.294, "formation_energy_eV_per_atom": -2.249, "structure_is_from": "the Materials Project"}, {"formula": "Cr2P4O13", "space_group": "P2_1/c", "share_of_atoms": 0.279, "formation_energy_eV_per_atom": -2.445, "structure_is_from": "the Materials Project"}, {"formula": "O2", "share_of_atoms": 0.073}], "energy_above_that_mixture_meV_per_atom": 73}, "notes_on_the_results": {"notes": ["The crystal's relaxation began in space group R3 with 34 atoms in the primitive cell, and didn't keep that symmetry.", "Through its 6 O, Mn shares corners with 6 P. Through its 6 O, each Cr shares corners with 6 P. Through its 4 O, each P shares corners with 1 Mn and 3 Cr.", "No other structure of this formula was found to lie lower.", "The starting structure's symmetry leaves electrons in a partly filled degenerate level, so strains that split it were tried too, and led to this state.", "Occupations of the d shells' natural orbitals, out of 1 for each spin, with U = 1 eV on Cr and 1.7 eV on Mn: Mn, majority 0.99 × 3, 0.47, 0.46 and minority 0.30 × 2, 0.13, 0.12 × 2; Cr1, majority 0.92, 0.62, 0.54, 0.40, 0.37 and minority 0.34, 0.33, 0.23, 0.22, 0.18; Cr2, majority 0.92, 0.64, 0.57, 0.39, 0.37 and minority 0.33, 0.32, 0.22, 0.20, 0.17; Cr3, majority 0.94, 0.92, 0.46, 0.37, 0.35 and minority 0.31, 0.29, 0.18, 0.13 × 2.", "The electrons with a U may settle in several states, and this is the lowest that a search found in this cell. The orbitals with a U have less symmetry than the starting structure, and the atoms were free to follow.", "The band gap is indirect, from a point near k = (0.21, 0.16, −0.59) to a point near k = (0.29, −0.24, 0.14). Both edges of the gap belong to the majority spin. The least direct gap within one spin lies at a point near k = (0.22, 0.19, −0.59). Here k is in the reciprocal axes of the conventional cell."]}, "run_times": {"relaxation_and_ground_state": ["The learned potential PET-OMat, first guess at the structure, which DFT may not use (34 atoms): 15 s on 4 vCPUs (AMD EPYC).", "r²SCAN+U single point, 78 runs: from 11 s (34 atoms, 3×3×3 k-mesh, spin-polarised) to 4.8 min (136 atoms, 16 k-points, spin-polarised, light settings) on 16 vCPUs (AMD EPYC), summing to 81 min.", "r²SCAN+U search for the lowest filling of the orbitals, 3 runs (34 atoms, spin-polarised, light settings): from 52 s (8 k-points) to 4.6 min (9 k-points) on 4 vCPUs (AMD EPYC), summing to 10 min.", "r²SCAN+U relaxation, 13 runs (spin-polarised): from 47 s (34 atoms, 4×4×4 k-mesh, 7 steps) to 18 min (68 atoms, 60 k-points, 15 steps) on 16 vCPUs (AMD EPYC), summing to 55 min.", "r²SCAN+U single point (34 atoms, 4×4×4 k-mesh, spin-polarised, light settings): 81 s on 16 vCPUs (AMD EPYC).", "r²SCAN+U single point with band energies, 3 runs (34 atoms, 120 k-points, spin-polarised): from 1.7 min (bands at 30 k-points) to 3.5 min (bands at 231 k-points) on 16 vCPUs (AMD EPYC), summing to 7.0 min.", "Together these used 39 vCPU-hours."]}}